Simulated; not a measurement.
{"formula": "Ca2Ag5Zn4", "space_group": "Fmmm", "property": "electric field gradients and quadrupole couplings", "method": {"name": "r²SCAN", "program": "dft", "known_error": "In our tests on 74 crystals, 83 quadrupole couplings of various elements lay typically 10% from the measured ones, and within 25% four times in five, though small ones can be far off."}, "notes": ["The gradients are for atoms at rest. Vzz is the tensor's principal value of largest size. A coupling is the size of eQVzz/h, for the isotope's tabulated quadrupole moment Q (Stone, IAEA, INDC(NDS)-0833, 2021). A site's number counts its element's sites in the structure's order."], "caution": "Some of these results are doubtful; see the notes after them.", "structure": {"cell": {"a": 5.77, "b": 9.386, "c": 16.41}, "sites": [["Ca", "8i", 0, 0, 0.3654], ["Ag", "4a", 0, 0, 0], ["Ag", "8e", 0.25, 0.25, 0], ["Ag", "8f", 0.25, 0.25, 0.25], ["Zn", "16m", 0, 0.1512, 0.131]], "relaxed_in": "r²SCAN", "starting_structure": "a calculated one from the Alexandria database"}, "values": {"sites": {"Ca": {"Vzz_1e21_V_per_m2": 1.94, "asymmetry": 0.17, "isotope": "43Ca", "quadrupole_coupling_size_MHz": 1.91, "highest_NQR_line_MHz": 0.408}, "Ag1": {"Vzz_1e21_V_per_m2": 5.67, "asymmetry": 0.53}, "Ag2": {"Vzz_1e21_V_per_m2": -7.93, "asymmetry": 0.72}, "Ag3": {"Vzz_1e21_V_per_m2": 11.7, "asymmetry": 0.11}, "Zn": {"Vzz_1e21_V_per_m2": -4.22, "asymmetry": 0.27, "Vzz_axis": "towards a neighbouring Ag", "isotope": "67Zn", "quadrupole_coupling_size_MHz": 12.4, "highest_NQR_line_MHz": 3.68}}}, "ground_state": {"method": "r²SCAN", "program": "dft", "energy_above_hull_meV_per_atom": 58, "magnetic_order": "none"}, "notes_on_the_results": {"notes": ["At Ca, Ag1, Ag2 and Ag3, a coarser mesh of k-points may change the gradient by up to a quarter, or by 0.04 × 10²¹ V/m² where it is small."]}, "run_times": {"this_property": ["r²SCAN single point with electric field gradients (11 atoms, 960 k-points): 20 s on 16 vCPUs (AMD EPYC).", "r²SCAN single point with electric field gradients (11 atoms, 405 k-points): 54 s on 4 vCPUs (Intel Xeon).", "Together these used 8.9 vCPU-minutes."]}}